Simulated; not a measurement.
{"property": "binding of a point defect to a dislocation", "host": "InP", "host_structure": "zinc-blende", "dislocation": "perfect 60° dislocation", "burgers_vector": "1/2⟨110⟩, 4.18 Å long", "line": "⟨110⟩", "glide_plane": "{111}", "core": "In core", "form": "glide set, with a 5/7 ring and a single period (rings as seen along the line)", "defect": "Ga in place of P", "series": ["Substitutes for P, and its vacancy, at the perfect 60° dislocation (In core) in InP, by defect", "Ga in place of P at the dislocations of InP, by dislocation"], "definition": "The defect's energy in the perfect crystal less that at its best place found at the core, each over the same cell without it, so that a positive value means attraction. The defect is defined by the atoms added and removed, and may take any shape. The main value has the Fermi level at the middle of each method's own gap, and on each side the charge that HSE06 makes stable there, among those found. The cores' own bands keep their filling.", "cell": "A periodic cell of 576 atoms, 16.7 Å long along the line, has two straight dislocations of opposite sign. Each lies 20 Å from the nearest other, and the cell was strained to cancel its mean stress, except along the line. They were begun undissociated, and the cell is too small for widely split partials. The two cores are chemically unlike, and can carry opposite charges, which shifts each one's electrostatic potential. One dislocation takes the defect.", "method": "Plane-wave PAW DFT in our DFT code, at 0 K, with no vibrations or spin–orbit coupling. Every run has a cutoff of 330 eV (the middle of its fade, and below the program's default for many elements) and Gaussian smearing of 0.01 eV. r²SCAN relaxed the structures, at its own lattice. The values in HSE06 and a dielectric-dependent r²SCAN hybrid (10.3% exact exchange, which is 1/ε∞ in r²SCAN) are single points on those. Each supercell's energy follows our DFT code's search for lower electronic states, magnetic ones included. The reference is a perfect supercell of 576 atoms with the same length along the line. Forces are under 0.02 eV/Å, at the k-point (¼, ¼, ¼). Charged cells have Kumagai and Oba's correction, with r²SCAN's static permittivity (a mean of 12.7), and the two cells are aligned by the potential at the atoms farthest from the cores. A charge counts only where our own test finds its carriers bound to the defect, and not spread through the cell or along a core. A carrier that only a hybrid's own relaxation would trap is missed.", "search": "At the core the learned potential PET-MAD made 57 relaxations, from unlike sites and from random leaps. At each charge of the main search another learned potential relaxed 37 starts. DFT relaxed 35 structures: the lowest of those and some sites picked for their strain or bonding, and at other charges its own lowest and some with a bond opened. The perfect crystal was searched likewise, with 11 in DFT.", "known_errors": "This kind of calculation missed its small check against measurements. In Si, r²SCAN binds neutral O 44% and neutral B 90% more strongly than measured, and neutral Au 53% more weakly, though measurements average over sites. A weaker check of sites, mostly against images of nitride alloys, passed with 9 of 10: in eight cases in GaN, AlN and diamond (four from one experiment) r²SCAN puts the solute on the observed side of the core, as its size alone would, and in GaN it picks the dislocation that gathers more Al, but not the one that gathers more Mg. Binding energies in other hosts, and the charge levels, are unchecked. In 15 repeats, a cell with 1.8 times the atoms changed r²SCAN's binding by 0.025 eV (3%) on average, and by up to 0.08 eV (20%) for a charged dopant in GaAs. In 5, a longer line changed it by 0.016 eV (1%) on average. In 29 random cases, two searches from different seeds, one twice as wide and neither with exchanges of atoms, gave main values within 0.05 eV in 25. For a vacancy and an interstitial in SiC they differed by 0.6 and 0.7 eV (19 and 66%). In 6 cases the energy at some charge differed by over 0.1 eV, so the other charges and the levels are less sure. On 67 bindings in 14 semiconductors, r²SCAN in VASP differed by 0.024 eV (2%) on average, and at most by 0.18 eV (43%), for Cu in InP. That leaves out five in which VASP ended in another spin state, and those in which it gave no value. In 58 tests of r²SCAN, PBEsol and RPBE on small cells, these settings gave forces within 0.5% of those at 600 eV with the default cores.", "charge": {"at_the_core": 0, "in_the_perfect_crystal": 0}, "binding_energy_eV": {"r²SCAN": 1.24, "HSE06": 1.36, "dielectric-dependent r²SCAN hybrid": 1.25}, "agreement": "All find attraction. They span 0.12 eV, or 9% of their mean size.", "by_charge": {"+2": {"r²SCAN at the core": "1 P + 3 In at 2.37–2.86 Å, 0.0 μB", "r²SCAN in the perfect crystal": "4 In at 2.59–2.95 Å, 0.0 μB, and metastable, as freeing carriers to a band gains 0.26 eV"}, "+1": {"r²SCAN at the core": "1 P + 3 In at 2.50–2.82 Å, 1.0 μB, and metastable, as freeing carriers to a band gains 0.23 eV", "r²SCAN in the perfect crystal": "4 In at 2.71 Å, 3.0 μB"}, "0": {"r²SCAN at the core": "5 In at 2.59–2.86 Å, 0.0 μB", "r²SCAN in the perfect crystal": "4 In at 2.62–2.65 Å, 2.0 μB", "binding_eV": {"r²SCAN": 1.24, "HSE06": 1.36}}, "−1": {"r²SCAN at the core": "4 In at 2.65–2.72 Å, 1.0 μB", "r²SCAN in the perfect crystal": "4 In at 2.56–2.58 Å, 1.0 μB", "binding_eV": {"r²SCAN": 1.2, "HSE06": 1.28}}, "−2": {"r²SCAN at the core": "4 In at 2.57–2.64 Å, 0.0 μB", "r²SCAN in the perfect crystal": "4 In at 2.51–2.52 Å, 0.0 μB", "binding_eV": {"r²SCAN": 1.5, "HSE06": 1.59}}}, "charge_levels": {"about": "Transitions between the charges that count, in eV above the perfect crystal's valence edge, so with no shallow, hydrogen-like ones. HSE06 has only the charges that r²SCAN makes stable, or nearly so, in or near its gap, at the core or in the crystal. The core's are given only within the window in which the clean core stays neutral, as judged by the clean array's bands and by opening or forming a bond to trap two carriers, with like trials of one.", "r²SCAN": {"crystal's_gap": 1.03, "in_the_perfect_crystal": {"+1/0": 0.26, "0/−1": 0.54, "−1/−2": 0.87}, "window": [0.22, 0.89], "at_the_core": {"0/−2": 0.57}, "binding_eV_with_the_Fermi_level_at_the_window's_ends": [1.2, 1.5]}, "HSE06": {"crystal's_gap": 1.36, "in_the_perfect_crystal": {"+1/0": 0.52, "0/−1": 0.77, "−1/−2": 1.09}, "window": [0.24, 1.2], "at_the_core": {"+2/0": 0.31, "0/−2": 0.82}, "binding_eV_with_the_Fermi_level_at_the_window's_ends": [1.22, 1.59]}}, "by_place": {"about": "r²SCAN's binding at each unlike place that it relaxed, with the charge 0 there and in the perfect crystal.", "columns": ["x from the core's middle (Å)", "y", "the clean site's volume (% over the crystal's)", "nearest atoms", "binding (eV)"], "rows": [[3.1, -0.2, 0.2, "5 In at 2.59–2.86 Å, with 0 μB, for 2 in the crystal", 1.24], [-1.8, 1.3, 0.7, "1 P + 3 In at 2.36–2.78 Å, with 0 μB, for 2 in the crystal", 1.03], [-2.0, -0.2, 0.7, "4 In at 2.63–2.76 Å, with 0 μB, for 2 in the crystal", 0.98], [-1.6, 0.5, 0.7, "4 In + 1 P at 2.64–2.85 Å, with 0 μB, for 2 in the crystal", 0.93], [3.4, 0.0, 0.2, "4 In at 2.60–2.82 Å, with 0 μB, for 2 in the crystal", 0.93], [0.2, -3.1, 14.2, "4 In at 2.66–2.91 Å, with 0 μB, for 2 in the crystal", 0.85], [0.2, -2.7, 14.2, "3 In at 2.63–2.68 Å, with 0 μB, for 2 in the crystal", 0.85], [-0.9, 3.1, -4.7, "5 In + 1 P at 2.60–3.05 Å, with 0 μB, for 2 in the crystal", 0.68], [-10.0, 10.0, -0.1, "4 In at 2.57–2.68 Å, with 0 μB, for 2 in the crystal", -0.01, "between the dislocations"]]}, "structures_in_r²SCAN": {"about": "Of the main states. Atoms are given in Å from the guest, with z along the line, and at the core y normal to {111}. The crystal's nearest neighbours are 2.56 Å apart. A Löwdin charge depends on its basis, and suits only a comparison of the two places.", "clean_core": {"period_ang": 4.18, "in_8.35_ang_of_line": {"rings_of_3_4_5_or_7_atoms": {"5": 2, "7": 6}, "atoms_without_their_four_usual_neighbours": {"In bonded to 1 In and 2 P": 2, "In bonded to 1 In and 3 P": 2}}, "shortest_and_longest_bonds_ang": {"In–P": [2.48, 2.73], "In–In": [2.75, 2.75]}, "least_and_greatest_bond_angle_deg": [92, 144]}, "at_the_core": {"ang_from_the_core's_middle": 3.1, "side": "level with its middle", "clean_site's_Voronoi_volume_percent_over_the_crystal's": 0.2, "clean_site's_neighbours": {"In": 4}, "electron's_potential_energy_at_the_clean_site_over_the_far_atoms'_eV": -0.1, "nearest_atoms": "5 In at 2.59–2.86 Å", "ang_off_its_site": 0.47, "host_atoms_that_moved_over_0.3_bonds": 1, "Lowdin_charge_e": -0.4, "moment_added_to_the_cell_muB": 0.0, "atoms": ["Ga 0.00 0.00 0.00", "In -0.52 -2.51 -0.33", "In -0.14 1.32 2.22", "In -0.61 1.21 -2.24", "In 2.66 1.04 -0.03", "In -2.59 1.17 0.32", "P 0.83 -3.37 1.74", "P 0.01 3.66 -1.95", "P 0.81 -3.38 -2.38", "P 0.48 0.01 -4.22", "P 0.45 0.06 4.27", "P 3.92 0.02 1.95", "P 3.88 0.02 -2.08", "P 0.00 3.80 2.33", "P -3.05 -3.24 -0.70", "In -0.34 -2.44 3.81", "In 3.33 -2.52 1.83"]}, "in_the_perfect_crystal": {"nearest_atoms": "4 In at 2.62–2.65 Å", "ang_off_its_site": 0.02, "host_atoms_that_moved_over_0.3_bonds": 0, "Lowdin_charge_e": -0.33, "moment_added_to_the_cell_muB": 2.0, "guest's_Hirshfeld_moment_muB": 0.5, "relaxation_volume_from_the_cell's_pressure_ang3": 8.8, "atoms": ["Ga 0.00 0.00 0.00", "In 2.44 0.95 0.11", "In -0.09 -2.62 -0.11", "In -1.29 0.79 -2.17", "In -1.17 0.95 2.18", "P 3.58 0.03 -2.03", "P 1.17 -3.38 2.04", "P -1.22 3.37 -2.08", "P -3.59 0.02 2.08", "P -0.01 -0.01 -4.23", "P 0.01 0.01 4.23", "P 1.20 -3.45 -2.14", "P 3.66 0.02 2.14", "P 2.44 3.49 0.02", "P -2.48 -3.46 -0.02", "P -1.22 3.49 2.12", "P -3.70 -0.02 -2.12"]}}, "run_times": ["r²SCAN relaxation of the host alone in the dipole's cell, with a search for lower electronic states, in our DFT code (576 atoms): 53 s on one H200.", "a search of a defect's sites and shapes, with the learned potential PET-MAD, 2 runs (576 atoms): 171 to 339 s each on 16 vCPUs (AMD EPYC).", "r²SCAN relaxation of the defect in the dipole's cell, with a search for lower electronic states, in our DFT code, 35 runs (576 atoms): 54 to 475 s each on one H100.", "relaxations with a learned potential, and not DFT, 10 runs (576 atoms): 3 to 9 s each on one shared H100.", "r²SCAN relaxation of the host after the guest has left, in the dipole's cell, with a search for lower electronic states, in our DFT code, 7 runs (576 atoms): 57 to 73 s each on one H100.", "HSE06 single point of the defect in the dipole's cell, with a search for lower electronic states, in our DFT code, 4 runs (576 atoms): 123 to 134 s each on one H100.", "HSE06 single point of the host alone in the dipole's cell, with a search for lower electronic states, in our DFT code (576 atoms): 116 s on one H100.", "r²SCAN relaxation of carriers that the clean core traps, in the dipole's cell, with a search for lower electronic states, in our DFT code, 6 runs (576 atoms): 145 to 476 s each on one H100.", "HSE06 single point of carriers that the clean core traps, in the dipole's cell, with a search for lower electronic states, in our DFT code, 3 runs (576 atoms): 125 to 128 s each on one H100.", "dielectric-dependent r²SCAN hybrid single point of the defect in the dipole's cell, with a search for lower electronic states, in our DFT code (576 atoms): 158 s on one H100.", "dielectric-dependent r²SCAN hybrid single point of the host alone in the dipole's cell, with a search for lower electronic states, in our DFT code (576 atoms): 153 s on one H100.", "r²SCAN relaxation of the host alone in the perfect supercell, with a search for lower electronic states, in our DFT code (576 atoms): 46 s on one H100.", "r²SCAN relaxation of the defect in the perfect supercell, with a search for lower electronic states, in our DFT code, 8 runs (576 atoms): 74 to 721 s each on one H200.", "r²SCAN relaxation of the defect in the perfect supercell, with a search for lower electronic states, in our DFT code, 3 runs (576 atoms): 51 to 650 s each on one H100.", "HSE06 single point of the defect in the perfect supercell, with a search for lower electronic states, in our DFT code, 4 runs (576 atoms): 110 to 261 s each on one H200.", "HSE06 single point of the host alone in the perfect supercell, with a search for lower electronic states, in our DFT code (576 atoms): 111 s on one H200.", "HSE06 single point of the defect in the perfect supercell, with a search for lower electronic states, in our DFT code (576 atoms): 135 s on one H100.", "dielectric-dependent r²SCAN hybrid single point of the defect in the perfect supercell, with a search for lower electronic states, in our DFT code (576 atoms): 180 s on one H200.", "dielectric-dependent r²SCAN hybrid single point of the host alone in the perfect supercell, with a search for lower electronic states, in our DFT code (576 atoms): 148 s on one H200."]}